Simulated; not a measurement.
{"formula": "SrRuO3", "space_group": "P2_1/m", "property": "band gap", "method": {"name": "HSE06, without phonons or spin–orbit coupling", "program": "dft", "known_error": "In our one test on a magnet of a 4d or 5d metal HSE06's gap was about 2 eV wider than the measured one, and in 44 magnetic insulators of 3d metals it missed by 0.7 eV on average."}, "notes": ["Whether the gap is direct is judged in the zone of the magnetic cell, which is twice as large as the crystal's primitive cell and folds its bands.", "The remaining notes are on the crystal's structure and ground state.", "r²SCAN can choose the wrong magnetic order, or give one to a crystal that really has none."], "caution": "The crystal's structure or ground state is in some doubt; see the notes after the results.", "structure": {"cell": {"a": 6.19, "b": 3.241, "c": 6.656, "beta": 101.65}, "sites": [["Sr", "2e", 0.1771, 0.25, 0.2772], ["Ru", "2e", 0.6689, 0.25, 0.1635], ["O", "2e", 0.1388, 0.25, 0.8735], ["O", "2e", 0.5487, 0.25, 0.8483], ["O", "2e", 0.7573, 0.25, 0.4417]], "relaxed_in": "r²SCAN", "starting_structure": "a calculated one from the Alexandria database"}, "values": {"band_gap_eV": 2.46, "gap_type": "indirect", "least_direct_gap_eV": 2.67}, "measured": ["Measured on SrRuO3 (phase not stated): band gap 0 eV (metallic, no gap).", "Measured on SrRuO3 (Pnma): band gap 0 eV (a metal, no gap)."], "ground_state": {"method": "r²SCAN", "program": "dft", "energy_above_hull_meV_per_atom": 67, "band_gap_eV": 1.05, "magnetic_order": "antiferromagnetic"}, "notes_on_the_results": {"notes": ["The remaining notes are on the crystal's structure and ground state.", "The crystal lies 67 meV per atom above another structure of this formula, one from the Materials Project in space group Pnma.", "The ground state leaves out spin–orbit coupling, which is strong on Ru, and can change or remove the moments, and with them the order and any gap."]}, "run_times": {"this_property": ["HSE06 single point with band energies (20 atoms, 30 k-points, bands at 9 k-points, spin-polarised): 65 s on 16 vCPUs (AMD EPYC)."]}}